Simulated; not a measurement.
{"formula": "ScMg4Au5", "space_group": "P4/mmm", "property": "Mössbauer parameters", "of": {"nucleus": "197Au"}, "method": {"name": "r²SCAN", "program": "dft", "known_error": "Those of linear gold(I) were 11 to 38% too small, and those of square-planar gold(III) up to 1.9 mm/s off, most of all where the measured one is near zero."}, "notes": ["Spin–orbit coupling is left out, which can move the gradients at and beside Au. In our tests it moved some heavy elements' by next to nothing, and Bi's in Bi₂Se₃ by over half.", "The line was fitted to shifts from −1.47 to +2.45 mm/s, so one outside that range may be further off."], "caution": "Some of these results are doubtful; see the notes after them.", "values": {"sites": {"Au1": {"isomer_shift_mm_per_s": null, "quadrupole_splitting_mm_per_s": -0.2, "Vzz_1e21_V_per_m2": -1.92, "asymmetry": 0, "Vzz_axis": "along c"}, "Au2": {"isomer_shift_mm_per_s": null, "quadrupole_splitting_mm_per_s": -0.09, "Vzz_1e21_V_per_m2": -0.81, "asymmetry": 0, "Vzz_axis": "along c"}, "Au3": {"isomer_shift_mm_per_s": null, "quadrupole_splitting_mm_per_s": -0.24, "Vzz_1e21_V_per_m2": -2.22, "asymmetry": 0, "Vzz_axis": "along c"}}}, "structure": {"cell": {"a": 3.287, "c": 16.572}, "sites": [["Sc", "1a", 0, 0, 0], ["Mg", "2g", 0, 0, 0.2054], ["Mg", "2g", 0, 0, 0.4024], ["Au", "1d", 0.5, 0.5, 0.5], ["Au", "2h", 0.5, 0.5, 0.1038], ["Au", "2h", 0.5, 0.5, 0.3044]], "relaxed_in": "r²SCAN", "starting_structure": "a calculated one from the Alexandria database"}, "ground_state": {"method": "r²SCAN", "program": "dft", "energy_above_hull_meV_per_atom": 11, "magnetic_order": "none"}, "notes_on_the_results": {"notes": ["The parameters are for atoms at rest. Velocities are for the γ ray of 77.3 keV. The splitting has the sign of eQVzz, for the ground level's tabulated quadrupole moment Q of +547 mb (Stone, IAEA, INDC(NDS)-0833, 2021). A site's number counts its element's sites in the structure's order.", "At Au1 the isomer shift comes out as +4.33 mm/s.", "At Au1, a coarser mesh of k-points changes the quadrupole splitting by 0.01 mm/s.", "At Au2 the isomer shift comes out as +5.23 mm/s.", "At Au2, a coarser mesh of k-points changes the quadrupole splitting by 0.01 mm/s.", "At Au3 the isomer shift comes out as +4.37 mm/s.", "At Au3, a coarser mesh of k-points changes the quadrupole splitting by 0.02 mm/s.", "By Löwdin's projections in the DFT code, Au1's d orbitals hold 9.83 electrons, and dxy + dx²−y² − (dxz + dyz)/2 − dz² is 0.00, with z along the axis of Vzz; Au2's d orbitals hold 9.70 electrons, and dxy + dx²−y² − (dxz + dyz)/2 − dz² is 0.00, with z along the axis of Vzz; Au3's d orbitals hold 9.84 electrons, and dxy + dx²−y² − (dxz + dyz)/2 − dz² is 0.00, with z along the axis of Vzz. These counts move charge from anions to cations, so they compare only between sites with like neighbours, and to about 0.03 electron. A positive imbalance makes Vzz more positive, but uneven p orbitals, which aren't counted, often outweigh it.", "The isomer shift is against a source in Pt, from the density at the nucleus by a straight line that is fitted to the measured shifts of 12 sites. It misses those by nearly a fifth of their range, so the shift isn't given as a value."]}, "run_times": {"this_property": ["r²SCAN single point with electric field gradients (10 atoms, 2,352 k-points): 3.0 min on 4 vCPUs (Intel Xeon).", "r²SCAN single point with electric field gradients on a coarser k-mesh as a check (10 atoms, 1,024 k-points): 54 s on 4 vCPUs (Intel Xeon).", "r²SCAN single point (10 atoms, 484 k-points): 20 s on 4 vCPUs (AMD EPYC).", "Together these used 17 vCPU-minutes."]}}